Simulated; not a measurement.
{"formula": "BaGa2O4", "space_group": "Cmc2_1", "property": "surface energy and band edges", "of": {"face": "(0 1 0)", "terminations": ["O, with 2 Ga at 0.16 Å beneath it as cut", "Ba, with BaO2 at 0.16 Å beneath it as cut"]}, "method": {"name": "r²SCAN on a slab, with HSE06 for the band edges that are marked so", "program": "dft", "known_error": "In our tests on ten faces, ionisation energies were on average 0.4 eV off in HSE06 and 0.8 in r²SCAN, and up to 1.1 and 1.7 too low (MgO), and seven faces' affinities 0.3 and 0.4 eV off on average, and up to 0.9 and 1.2; the surface energy is untested."}, "notes": ["The band edges are the crystal's own, and leave out the face's states in the gap, which either side may hold.", "The cut breaks 15.4 Ba–O (2.70 to 3.24 Å) and 4.4 Ga–O (1.84 Å) bonds per nm², for the two new faces together.", "The slab's two sides differ, so its energy and stress are their means, and any pair of numbers is in the order of the terminations.", "The slab is bare and stoichiometric. A learned potential (PET-OMat) chose its cut and starting positions, from which r²SCAN relaxed it, with its middle held. A reconstruction may have been missed.", "The remaining notes are on the crystal's structure and ground state.", "The gap in r²SCAN is typically 20 to 30% too narrow, by our tests."], "caution": "Some of these results are doubtful; see the notes after them.", "structure": {"cell": {"a": 8.51, "b": 18.835, "c": 5.337}, "sites": [["Ba", "4a", 0, 0.1195, 0], ["Ba", "4a", 0, 0.37, 0.4643], ["Ga", "8b", 0.2042, 0.2102, 0.4728], ["Ga", "8b", 0.216, 0.0442, 0.4935], ["O", "4a", 0, 0.0525, 0.4845], ["O", "4a", 0, 0.2205, 0.3655], ["O", "8b", 0.2101, 0.3732, 0.8515], ["O", "8b", 0.2116, 0.2107, 0.818], ["O", "8b", 0.2243, 0.4635, 0.324]], "relaxed_in": "r²SCAN", "starting_structure": "a guess, made by putting other elements into another crystal's structure, and relaxing or resizing it with learned potentials", "slab": {"atoms": 84, "thickness_A": 28.3, "surface_cell": {"a": 5.34, "b": 8.51, "gamma": 90.0}}}, "values": {"mean_surface_energy_J_per_m2": 1.19, "ionisation_energy_eV": [7.24, 4.79], "electron_affinity_eV": [3.39, 0.94], "ionisation_energy_hse06_eV": [7.98, 5.54], "electron_affinity_hse06_eV": [3.05, 0.61], "filled_surface_states_above_valence_top_eV": 0.51, "empty_surface_states_below_conduction_bottom_eV": 0.29, "mean_tensile_surface_stress_averaged_over_directions_N_per_m": -0.1, "outer_atoms_move_out_from_slab_middle_A": [{"O": 0.78}, {"Ba": -0.18}]}, "ground_state": {"method": "r²SCAN", "program": "dft", "energy_above_hull_meV_per_atom": 0, "magnetic_order": "none"}, "notes_on_the_results": {"notes": ["Relaxing moves O atoms by up to 1.1 Å, so the values are of a face that has rearranged, and may no longer end as it was cut.", "The lowest of the face's empty states lies only 1.23 eV under the lower of the two vacuum levels. If it's on that side, it may reach well outside the face.", "The surface stress isn't converged with thickness: a thinner slab gives 0.1 N/m."]}, "run_times": {"this_property": ["The learned potential PET-OMat, first guess at the structure, which DFT may not use (28 atoms): 7 s on 4 vCPUs (AMD EPYC).", "The learned potential PET-OMat, screening and relaxations of candidate slabs, 4 runs (at most 128 atoms): from 96 s (1 face) to 9.6 min (13 faces) on 16 vCPUs (Intel Xeon), summing to 17 min.", "r²SCAN relaxation in a fixed cell, 8 runs (6 k-points, cell with vacuum): from 24 s (56 atoms, 6 steps) to 3.1 min (112 atoms, 12 steps) on 16 vCPUs (Intel Xeon), summing to 9.0 min.", "r²SCAN single point, 15 runs (cell with vacuum): from 14 s (56 atoms, 6 k-points) to 3.3 min (140 atoms, 9 k-points) on 16 vCPUs (Intel Xeon), summing to 16 min.", "r²SCAN single point, 4 runs (28 atoms): from 32 s (36 k-points) to 41 s (40 k-points) on 4 vCPUs (Intel Xeon), summing to 2.5 min.", "r²SCAN single point with band energies, 4 runs (cell with vacuum): from 92 s (84 atoms, 8 k-points, bands at 18 k-points) to 4.0 min (112 atoms, 8 k-points, bands at 18 k-points) on 16 vCPUs (Intel Xeon), summing to 13 min.", "r²SCAN single point with band energies, 2 runs (28 atoms, bands at 1 k-point): 18 s (12 k-points) and 26 s (24 k-points) on 4 vCPUs (Intel Xeon).", "HSE06 single point with band energies (28 atoms, 12 k-points, bands at 3 k-points): 43 s on 16 vCPUs (Intel Xeon).", "HSE06 single point, 3 runs (cell with vacuum): from 1.9 min to 3.6 min (both of those: 56 atoms, 6 k-points) on 16 vCPUs (Intel Xeon), summing to 7.8 min.", "Together these used 17 vCPU-hours.", "These runs were for 6 cuts of its faces together."]}}